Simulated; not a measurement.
{"material": "amorphous SiO₂/largely crystalline HfO₂ with an oxide layer of 50% Ca and 50% Zr", "family": "dipole layers between amorphous silica and largely crystalline hafnia", "design": {"dopant": "Zr", "codopant": "Ca", "share": 50}, "added_cations_1e14_per_cm2": {"Ca": 3.63, "Zr": 3.63}, "method": "Learned potentials made this structure. NEP89 quenched the two films, and PET-MAD relaxed them, and then, with every mass set to 25 u, melted the middle of the stack at 5000 K, held it at 3200 K for 4.5 ps, cooled it to 1400 K in 9 ps and then to 100 K, and relaxed it. r²SCAN at 500 eV (PAW, Γ point, dipole correction) then relaxed it for up to 12 steps, towards 0.12 eV/Å. Atoms tagged 0 stayed where the potentials put them, and those tagged 2 moved as one body. The undoped stacks' and crystalline oxides' values were calculated beforehand in the DFT code, with the same PAW files. A threshold shift is the vacuum step of a blank, which is the same stack with a layer of HfO₂, less this stack's.", "check_against_measurements": "This method missed its check: for six elements, differences between mean shifts were 0.32 V off, where 0.25 was allowed and predicting no change gives 0.44. That supports a large change's direction, and not its size. The other quantities are unchecked. No measured shift was compared for Ca. No measured shift was compared for Zr.", "limits": "There is no silicon channel, gate metal or fixed charge, and the layer was put at the interface by hand. The potentials have no explicit long-range electrostatics. PET-MAD's energies favour large dipoles more than r²SCAN's do, so it probably exaggerates differences between layers. The slab's free faces can set its gap. The melt's height is fixed by an assumed volume for each oxide, which the added thickness mostly repeats.", "note": "This is one small glass. Its step scatters from glass to glass by 0.6 to 1.2 V, depending on the layer, so only the mean of many is a prediction. A state's shares are as the DFT code divides it among the atoms, and another division would give other shares.", "zero_of_the_shifts": "The blank only adds HfO₂ to HfO₂, which should shift nothing, yet its vacuum step lies 0.26 ± 0.05 V from that of the stack with no layer, for an unknown cause. So the zero of these shifts is unsure by about that much, and those from the blank were mostly more negative than the measured ones.", "threshold_shift_of_all_cells_V": {"mean": -0.482, "standard_error": 0.075, "cells": 127, "mean_from_the_stack_with_no_layer": -0.213}, "r2SCAN": {"vacuum_step_hafnia_less_silica_eV": -0.993, "slab_gap_eV": 4.231, "highest_filled_state_shares": {"O": 0.95, "Si": 0.0, "Hf": 0.05, "Ca": 0.0, "Zr": 0.0}, "lowest_empty_state_shares": {"O": 0.49, "Si": 0.01, "Hf": 0.44, "Ca": 0.02, "Zr": 0.03}, "threshold_shift_V": -0.93, "largest_force_left_eV_per_angstrom": 0.11, "dopants": {"Ca": {"effective_coordination_number": 4.54, "oxygen_bond_angstrom": 2.34, "share_of_its_oxygens_on_Si": 0.44, "share_of_its_oxygens_on_Hf": 0.5}, "Zr": {"effective_coordination_number": 4.66, "oxygen_bond_angstrom": 2.033, "share_of_its_oxygens_on_Si": 0.5, "share_of_its_oxygens_on_Hf": 0.44}}, "Si_O_Si_bridges": 42, "oxygens_on_one_Si": 12, "O_O_bonds": 0}, "structure_from_the_learned_potentials": {"cell_angstrom": [10.5, 10.5, 29.0], "elements": "O O O O O Si O Si O O O O Si O Si O Si O Si O O O O Si O Si Si Si O Si O O O Si O Si Si O Si Si O O Si O O Si O Si O O O O O O O Si Si O O O O Si O O O O O O Si O O Si O O O O Hf O Hf Hf Hf Hf O O O O O O O Hf O O O O O O Hf O Hf Hf O O O O O O Hf O O O O Hf O Hf O O O Hf O Hf O O O O Hf O O O O O Hf Hf Hf O O Hf Hf O O Hf O Hf Hf Hf O O O Ca Zr O Ca O Zr O O O Ca Ca O Zr O O O Zr", "tags": "11101000101010011001111111101001000111111101001000110011101000000100001011211122222121222121112122121111212211212121222222112212221211111211211211111111111111111111", "positions_angstrom": [[4.203, 1.751, 10.594], [2.308, 7.774, 10.042], [6.459, 5.39, 11.228], [7.817, 4.798, 8.074], [10.408, 3.888, 12.241], [1.522, 1.25, 6.323], [5.402, 3.393, 7.817], [4.64, 0.647, 6.454], [3.655, 9.456, 15.501], [2.52, 8.545, 5.503], [4.056, 4.632, 9.851], [1.077, 5.396, 6.804], [4.52, 0.498, 9.581], [9.558, 6.74, 8.035], [8.636, 4.002, 6.918], [9.591, 1.02, 9.614], [2.048, 7.213, 11.555], [3.071, 0.876, 6.209], [10.462, 2.067, 8.677], [5.662, 7.861, 11.176], [9.589, 9.729, 11.727], [7.427, 6.902, 9.311], [4.523, 3.714, 12.358], [9.841, 5.424, 11.838], [8.556, 1.619, 12.069], [8.52, 8.752, 12.483], [5.695, 9.364, 11.738], [1.106, 8.886, 6.221], [8.19, 7.479, 11.581], [4.436, 5.568, 5.822], [0.708, 10.421, 5.761], [0.597, 3.097, 9.752], [4.964, 9.688, 5.821], [10.241, 6.297, 6.616], [1.336, 2.779, 5.718], [3.095, 10.288, 16.803], [3.555, 4.59, 11.366], [4.347, 0.26, 17.769], [4.338, 2.043, 12.224], [9.67, 0.78, 11.246], [8.893, 8.183, 13.935], [9.299, 5.227, 10.328], [2.011, 4.146, 6.35], [5.729, 1.585, 12.873], [1.316, 8.785, 7.847], [4.153, 4.334, 8.302], [2.304, 3.599, 11.531], [5.995, 3.208, 6.293], [0.04, 7.7, 5.838], [4.352, 5.691, 7.443], [0.57, 6.488, 11.771], [5.714, 10.257, 10.387], [7.597, 3.036, 6.187], [9.241, 5.176, 5.949], [3.128, 10.15, 9.484], [0.887, 2.953, 11.317], [6.857, 6.839, 10.811], [9.753, 3.099, 7.659], [7.105, 9.637, 12.618], [5.626, 4.54, 5.428], [3.855, 8.33, 7.742], [4.02, 8.399, 6.112], [4.667, 7.1, 5.376], [5.421, 1.825, 5.689], [1.115, 1.322, 7.868], [4.484, 9.55, 12.736], [2.792, 3.655, 7.703], [5.012, 0.698, 8.039], [2.661, 8.774, 8.765], [3.067, 4.83, 5.308], [3.175, 6.06, 11.88], [8.626, 5.834, 9.004], [4.064, 7.74, 18.577], [7.48, 3.041, 17.771], [2.333, 2.092, 23.69], [9.515, 7.486, 16.429], [4.14, 9.656, 19.545], [5.727, 3.189, 19.564], [7.582, 8.489, 23.263], [2.331, 5.903, 22.168], [0.582, 8.49, 23.266], [0.582, 3.239, 23.266], [7.583, 7.016, 21.875], [9.32, 0.215, 20.091], [0.582, 9.741, 21.681], [7.605, 5.582, 18.118], [0.583, 1.768, 21.876], [5.833, 7.344, 23.69], [0.583, 4.491, 21.683], [6.112, 7.082, 18.571], [9.33, 9.783, 23.637], [2.451, 5.797, 19.953], [8.552, 5.124, 15.82], [3.118, 1.419, 13.085], [9.331, 2.092, 23.689], [9.615, 3.164, 19.466], [4.083, 8.489, 23.267], [7.581, 1.767, 21.875], [5.895, 1.718, 18.098], [5.831, 5.903, 22.168], [10.395, 0.155, 17.673], [2.366, 6.927, 16.346], [5.781, 5.765, 20.095], [5.878, 8.626, 19.854], [2.332, 7.343, 23.692], [8.71, 0.349, 14.953], [5.831, 0.654, 22.165], [9.332, 7.342, 23.691], [5.709, 0.558, 19.988], [2.368, 0.244, 20.062], [4.08, 4.489, 21.684], [0.589, 10.014, 19.373], [7.582, 9.74, 21.68], [10.496, 0.586, 15.803], [4.08, 9.739, 21.682], [0.617, 5.544, 18.028], [2.33, 9.784, 23.64], [2.331, 0.654, 22.166], [0.582, 7.017, 21.877], [9.332, 0.654, 22.164], [5.832, 2.093, 23.69], [5.831, 4.535, 23.642], [7.239, 0.331, 17.862], [9.353, 5.62, 20.054], [7.582, 3.239, 23.266], [4.082, 1.767, 21.877], [0.426, 8.021, 19.053], [4.082, 7.016, 21.879], [7.58, 4.49, 21.683], [2.329, 4.534, 23.643], [7.85, 4.08, 19.536], [9.332, 5.903, 22.167], [7.53, 9.879, 19.537], [5.155, 2.823, 16.538], [7.492, 3.053, 14.663], [2.132, 7.148, 18.228], [4.215, 4.508, 19.436], [9.331, 4.532, 23.639], [2.487, 3.486, 18.754], [6.588, 4.246, 16.403], [5.832, 9.785, 23.639], [0.742, 4.277, 19.568], [9.428, 6.762, 18.288], [4.082, 3.238, 23.267], [8.063, 8.065, 18.915], [0.874, 5.15, 14.801], [0.624, 1.399, 11.725], [4.468, 7.158, 15.745], [7.897, 7.018, 15.337], [4.954, 5.346, 17.648], [2.265, 3.283, 16.374], [0.974, 9.794, 14.642], [2.771, 10.025, 13.702], [6.497, 7.726, 16.606], [2.092, 8.288, 12.757], [2.239, 1.034, 16.269], [6.595, 4.451, 13.069], [0.718, 7.447, 14.779], [6.166, 5.717, 14.924], [9.825, 4.144, 14.599], [8.853, 5.475, 13.129], [2.299, 9.346, 17.915], [0.178, 2.548, 15.504], [7.521, 1.29, 13.734]]}, "structure_after_r2SCAN": {"cell_angstrom": [10.5, 10.5, 29.0], "elements": "O O O O O Si O Si O O O O Si O Si O Si O Si O O O O Si O Si Si Si O Si O O O Si O Si Si O Si Si O O Si O O Si O Si O O O O O O O Si Si O O O O Si O O O O O O Si O O Si O O O O Hf O Hf Hf Hf Hf O O O O O O O Hf O O O O O O Hf O Hf Hf O O O O O O Hf O O O O Hf O Hf O O O Hf O Hf O O O O Hf O O O O O Hf Hf Hf O O Hf Hf O O Hf O Hf Hf Hf O O O Ca Zr O Ca O Zr O O O Ca Ca O Zr O O O Zr", "tags": "11101000101010011001111111101001000111111101001000110011101000000100001011211122222121222121112122121111212211212121222222112212221211111211211211111111111111111111", "positions_angstrom": [[4.335, 1.702, 10.626], [2.347, 7.738, 9.999], [6.564, 5.364, 11.265], [7.817, 4.798, 8.074], [10.458, 3.913, 12.18], [1.522, 1.25, 6.323], [5.402, 3.393, 7.817], [4.64, 0.647, 6.454], [4.056, 9.446, 15.383], [2.52, 8.545, 5.503], [4.115, 4.624, 9.849], [1.077, 5.396, 6.804], [4.581, 0.459, 9.585], [9.558, 6.74, 8.035], [8.636, 4.002, 6.918], [9.605, 1.024, 9.592], [2.174, 7.232, 11.532], [3.071, 0.876, 6.209], [10.462, 2.067, 8.677], [5.758, 7.837, 11.267], [9.749, 9.694, 11.574], [7.416, 6.886, 9.316], [4.59, 3.723, 12.345], [9.934, 5.492, 11.828], [8.672, 1.569, 12.066], [8.701, 8.748, 12.382], [5.86, 9.382, 11.677], [1.106, 8.886, 6.221], [8.306, 7.449, 11.539], [4.436, 5.568, 5.822], [0.708, 10.421, 5.761], [0.617, 3.12, 9.714], [4.964, 9.688, 5.821], [10.241, 6.297, 6.616], [1.336, 2.779, 5.718], [3.525, 10.302, 16.685], [3.623, 4.585, 11.364], [4.803, 0.271, 17.615], [4.489, 2.044, 12.242], [9.769, 0.768, 11.207], [9.182, 8.232, 13.8], [9.36, 5.278, 10.326], [2.011, 4.146, 6.35], [5.924, 1.725, 12.89], [1.316, 8.785, 7.847], [4.153, 4.334, 8.302], [2.357, 3.614, 11.488], [5.995, 3.208, 6.293], [0.04, 7.7, 5.838], [4.352, 5.691, 7.443], [0.693, 6.52, 11.78], [5.834, 10.191, 10.276], [7.597, 3.036, 6.187], [9.241, 5.176, 5.949], [3.168, 10.131, 9.506], [0.946, 2.973, 11.265], [6.929, 6.816, 10.843], [9.753, 3.099, 7.659], [7.287, 9.641, 12.523], [5.626, 4.54, 5.428], [3.855, 8.33, 7.742], [4.02, 8.399, 6.112], [4.667, 7.1, 5.376], [5.421, 1.825, 5.689], [1.115, 1.322, 7.868], [4.676, 9.727, 12.653], [2.792, 3.655, 7.703], [5.012, 0.698, 8.039], [2.661, 8.774, 8.765], [3.067, 4.83, 5.308], [3.274, 6.063, 11.865], [8.626, 5.834, 9.004], [4.609, 7.741, 18.353], [7.988, 3.002, 17.646], [2.898, 2.069, 23.522], [9.972, 7.355, 16.205], [4.7, 9.636, 19.386], [6.238, 3.157, 19.417], [8.148, 8.466, 23.095], [2.896, 5.88, 22.0], [1.148, 8.468, 23.097], [1.148, 3.216, 23.097], [8.148, 6.993, 21.707], [9.872, 0.184, 19.942], [1.147, 9.718, 21.512], [8.127, 5.544, 18.025], [1.148, 1.745, 21.707], [6.399, 7.322, 23.521], [1.148, 4.468, 21.514], [6.649, 7.06, 18.406], [9.896, 9.76, 23.468], [3.002, 5.799, 19.785], [8.967, 5.024, 15.766], [3.259, 1.479, 13.121], [9.897, 2.069, 23.521], [10.169, 3.132, 19.279], [4.648, 8.466, 23.098], [8.147, 1.744, 21.707], [6.412, 1.676, 17.946], [6.397, 5.88, 21.999], [10.813, 0.0, 17.574], [2.867, 6.846, 16.182], [6.296, 5.754, 19.933], [6.436, 8.605, 19.679], [2.897, 7.32, 23.523], [8.952, 0.268, 14.89], [6.397, 0.631, 21.996], [9.898, 7.32, 23.522], [6.261, 0.53, 19.82], [2.923, 0.202, 19.899], [4.646, 4.466, 21.516], [1.134, 9.934, 19.25], [8.147, 9.717, 21.511], [10.743, 0.476, 15.733], [4.646, 9.716, 21.514], [1.16, 5.5, 17.839], [2.895, 9.761, 23.471], [2.897, 0.631, 21.998], [1.148, 6.994, 21.708], [9.898, 0.632, 21.996], [6.398, 2.07, 23.522], [6.397, 4.512, 23.473], [7.732, 0.271, 17.673], [9.925, 5.583, 19.881], [8.148, 3.216, 23.097], [4.648, 1.744, 21.708], [0.946, 7.948, 18.891], [4.647, 6.993, 21.711], [8.145, 4.467, 21.514], [2.895, 4.511, 23.474], [8.394, 4.038, 19.39], [9.898, 5.881, 21.998], [8.096, 9.848, 19.351], [5.711, 2.722, 16.353], [7.948, 3.015, 14.53], [2.666, 7.113, 18.066], [4.737, 4.467, 19.296], [9.897, 4.51, 23.47], [3.004, 3.474, 18.606], [7.017, 4.246, 16.331], [6.398, 9.762, 23.47], [1.268, 4.264, 19.412], [9.947, 6.711, 18.092], [4.648, 3.216, 23.098], [8.609, 8.044, 18.706], [1.227, 4.94, 14.694], [0.718, 1.415, 11.666], [4.957, 7.148, 15.597], [8.344, 6.884, 15.095], [5.48, 5.295, 17.506], [2.456, 3.333, 16.168], [1.237, 9.686, 14.617], [3.0, 10.063, 13.716], [7.003, 7.626, 16.418], [2.331, 8.32, 12.697], [2.621, 0.996, 16.106], [6.753, 4.235, 12.993], [1.185, 7.28, 14.676], [6.553, 5.611, 14.79], [10.1, 3.994, 14.492], [9.044, 5.556, 13.186], [2.767, 9.309, 17.77], [0.447, 2.432, 15.422], [7.708, 1.216, 13.764]]}, "run_times": ["melt and quench of 2 cells with the learned potential PET-MAD, 64 runs (164 atoms): 1,963 to 5,732 s each on 4 vCPUs (AMD EPYC, Intel Xeon).", "r²SCAN relaxation, 127 runs (164 atoms): 104 to 916 s each on 16 vCPUs (AMD EPYC, Intel Xeon).", "HSE06 single point, 4 runs (164 atoms): 477 to 692 s each on 16 vCPUs (AMD EPYC, Intel Xeon)."]}